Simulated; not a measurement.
{"material": "amorphous P₁₁Te₈₉", "family": "selector and phase-change alloys", "design": {"base": "Te", "second": "P", "second_percent": 11, "third": null, "third_percent": 0, "fourth": null, "fourth_percent": 0}, "nominal_atomic_percent": {"P": 11.0, "Te": 89.0}, "method": "One cell of this glass, which learned potentials quenched from the melt and DFT then relaxed. One cell's values scatter about the glass's. The melts were cooled under a load, which was chosen to bring six trial glasses near their measured densities. So fast a quench leaves more disorder than a real glass has, and the composition may really crystallise or unmix. VASP then calculated the cells in r²SCAN+rVV10 at one k-point, without spin. A cell counts as relaxed if no force is over 0.15 eV/Å. A learned potential proposes how the ions follow a strain or a field, and directions in which it slides are pinned. That can leave one cell's modulus a fifth too high. The moduli are Voigt's averages, an upper bound. Neighbours are counted within 0.4 Å of the sum of their covalent radii but not across four-membered rings, and their means are over the atoms. The mean bond length averages each kind of bond's median. The formation energy is from the elements' crystals and molecules, whose runs had their own cutoff and k-meshes, with no correction. The electrons' responses are plain r²SCAN's. The spectrum is of independent electrons on a finer mesh, with the empty bands raised by HSE06's shift. Tauc's line is fitted where α is 100,000 to 400,000 per cm. The index is at 1550 nm, from that spectrum alone. The index leaves out the defects' absorption, below the Tauc gap or under 0.25 eV in r²SCAN. A nearly gapless cell's index can be a fifth from the others'.", "check_against_measurements": {"summary": "Against measurements on chalcogenide films and glasses, this method's mean error, and its root-mean-square error in a change, were: density 3% low and 4% (32 cases, and 1 with no value); Young's modulus 14% low and 20% (32 cases); index 7% high and 11% (18 cases); dielectric constant κ 4% high and 24% (8 cases, and 2 with no value); Tauc gap 22% low and 29% (27 cases). Over amorphous materials of all sorts, they were 1% high and 2% for 50 bond lengths, and 1% high and 13% for 53 coordination numbers. Between like materials the Tauc gap did no better than predicting no change. There were too few cases to judge dielectric constant κ. No formation energy or thermal conductivity was compared.", "properties": {"density": {"bar": "met", "least_change_taken_as_resolved": "10%"}, "Young's modulus": {"bar": "missed, with an error in a change of 20%, against a bar of 13% and 44% for predicting no change", "least_change_taken_as_resolved": "22%"}, "refractive index": {"bar": "missed, with an error in a change of 11%, against a bar of 3.5% and 22% for predicting no change", "least_change_taken_as_resolved": "13%"}, "mean bond length": {"bar": "missed, with an error in a change of 2.7% among films, against a bar of 2% and 22% for predicting no change", "least_change_taken_as_resolved": "4%"}, "mean coordination number": {"bar": "missed, with an error in a change of 13% (15% among films), against a bar of 10% and 69% for predicting no change", "least_change_taken_as_resolved": "17%"}}, "failed": {"Tauc gap, between like materials": "an error in a change of 29%, against a bar of 9% and 24% for predicting no change"}}, "atoms_in_the_cell": {"P": 10, "Te": 87}, "density_g_per_cm3": 5.552, "youngs_modulus_gpa": 18.36, "mean_coordination": 2.289, "mean_bond_length_angstrom": 2.764, "formation_energy_ev_per_atom": 0.139, "bulk_modulus_gpa": 16.858, "shear_modulus_gpa": 6.963, "failures": [], "structure_from_the_learned_potential": {"cubic_cell_side_angstrom": 14.909, "positions_angstrom": {"P": [[7.449, 14.007, 0.196], [1.686, 9.079, 8.167], [7.631, 13.429, 3.34], [5.625, 12.464, 3.524], [9.572, 7.394, 11.861], [5.307, 13.482, 0.408], [7.431, 0.31, 2.07], [5.234, 0.637, 2.226], [0.744, 7.914, 6.547], [5.417, 11.528, 1.487]], "Te": [[10.576, 0.512, 8.168], [6.715, 10.559, 4.835], [10.662, 11.596, 5.471], [9.668, 8.91, 5.745], [4.246, 3.443, 8.876], [6.111, 6.857, 7.396], [7.649, 10.876, 13.171], [13.663, 0.012, 11.001], [4.64, 1.387, 10.662], [11.412, 3.265, 8.024], [7.053, 6.134, 4.756], [13.761, 11.337, 14.391], [5.243, 7.069, 14.636], [13.077, 8.44, 2.732], [8.356, 3.866, 11.556], [13.572, 5.24, 1.331], [12.264, 7.799, 7.33], [2.038, 2.04, 2.144], [1.83, 0.857, 11.015], [3.004, 10.594, 13.754], [14.243, 14.189, 1.186], [14.856, 9.056, 10.018], [13.054, 5.129, 13.42], [4.855, 2.073, 0.219], [1.74, 11.605, 10.776], [11.627, 5.784, 5.507], [8.489, 4.492, 14.254], [13.814, 12.182, 10.867], [2.996, 7.252, 9.397], [5.552, 2.437, 4.09], [10.437, 1.599, 11.72], [7.125, 1.145, 13.677], [7.992, 3.549, 6.224], [6.106, 5.464, 10.735], [14.203, 5.277, 4.605], [4.325, 9.743, 10.593], [7.879, 0.97, 8.975], [10.981, 9.415, 11.54], [9.847, 3.102, 3.89], [2.968, 4.78, 5.749], [13.614, 6.549, 9.512], [2.683, 11.356, 4.922], [1.73, 7.969, 2.203], [12.354, 3.411, 10.672], [2.604, 1.988, 7.036], [4.834, 5.47, 1.949], [7.224, 8.427, 11.826], [12.286, 0.495, 13.505], [7.822, 14.335, 5.668], [2.072, 13.186, 8.4], [0.613, 4.975, 12.192], [10.985, 14.745, 4.751], [1.188, 5.499, 7.884], [4.319, 5.185, 12.815], [5.209, 10.304, 7.952], [13.779, 14.474, 7.543], [0.164, 10.478, 5.68], [2.015, 5.202, 1.741], [13.921, 2.395, 1.59], [12.284, 11.615, 7.729], [1.926, 14.843, 0.331], [10.258, 10.741, 14.082], [10.952, 14.244, 2.004], [5.22, 0.396, 5.946], [10.239, 8.571, 2.65], [8.017, 11.442, 8.826], [4.569, 13.006, 13.022], [8.108, 14.139, 11.144], [8.893, 5.255, 2.458], [10.986, 2.029, 1.147], [1.421, 8.055, 14.276], [9.329, 9.081, 8.586], [5.845, 8.322, 3.287], [13.664, 8.67, 13.659], [2.913, 7.725, 5.233], [10.393, 12.729, 9.778], [9.934, 6.922, 14.289], [9.532, 11.172, 2.118], [14.178, 14.118, 4.704], [14.687, 2.345, 7.617], [2.089, 14.117, 4.731], [13.844, 11.037, 2.315], [2.874, 11.227, 1.651], [1.332, 2.427, 13.216], [8.518, 5.604, 8.119], [14.137, 2.467, 4.681], [4.807, 13.067, 8.574]]}}, "structure_relaxed_by_dft": {"cubic_cell_side_angstrom": 15.055, "positions_angstrom": {"P": [[7.497, 14.009, 0.379], [1.819, 9.19, 8.493], [7.617, 13.317, 3.528], [5.556, 12.491, 3.657], [9.503, 7.237, 11.838], [5.337, 13.562, 0.565], [7.518, 0.112, 2.288], [5.311, 0.536, 2.36], [0.901, 8.094, 6.809], [5.297, 11.584, 1.613]], "Te": [[10.629, 0.689, 8.175], [6.555, 10.581, 5.011], [10.54, 11.767, 5.597], [9.813, 9.012, 5.909], [4.339, 3.464, 8.97], [6.436, 6.912, 7.396], [7.55, 10.801, 13.056], [13.909, 0.099, 10.942], [4.754, 1.346, 10.706], [11.555, 3.349, 8.231], [7.242, 6.463, 4.633], [13.73, 11.482, 14.389], [4.878, 7.017, 14.515], [12.887, 8.738, 2.742], [8.483, 3.729, 11.778], [13.956, 5.161, 1.396], [12.747, 8.065, 7.251], [2.115, 2.018, 2.302], [1.885, 0.831, 11.093], [2.936, 10.742, 13.979], [14.643, 14.354, 0.791], [15.042, 9.174, 10.253], [13.358, 5.236, 13.661], [5.082, 2.054, 0.39], [1.532, 11.802, 11.039], [11.869, 5.96, 5.628], [8.583, 4.591, 14.426], [13.795, 12.394, 11.085], [3.192, 7.386, 9.606], [5.687, 2.378, 4.21], [10.658, 1.591, 11.876], [7.313, 0.985, 13.97], [8.089, 3.577, 5.949], [6.267, 5.28, 10.745], [14.414, 5.361, 4.746], [4.344, 9.896, 10.82], [7.942, 0.945, 9.069], [10.862, 9.179, 11.011], [10.083, 3.407, 3.934], [3.066, 4.955, 5.827], [13.792, 6.656, 9.485], [2.658, 11.536, 4.916], [1.687, 8.018, 2.14], [12.515, 3.442, 10.886], [2.596, 2.064, 7.143], [4.969, 5.659, 1.851], [7.195, 8.292, 11.803], [12.613, 0.609, 13.693], [7.712, 14.098, 5.926], [1.932, 13.257, 8.555], [0.664, 5.119, 12.163], [11.071, 14.949, 4.635], [1.377, 5.575, 8.029], [4.421, 4.892, 12.799], [5.184, 10.565, 8.238], [13.788, 14.745, 7.697], [0.23, 10.464, 5.759], [2.053, 5.241, 1.812], [14.247, 2.28, 1.806], [12.393, 11.808, 7.648], [2.196, 0.192, 0.182], [10.224, 10.888, 13.758], [11.158, 14.43, 1.945], [5.309, 0.448, 6.195], [10.063, 8.958, 2.665], [8.074, 11.525, 9.023], [4.604, 13.141, 13.312], [8.223, 14.211, 11.183], [9.411, 5.593, 2.371], [11.334, 1.963, 0.931], [1.332, 8.161, 14.363], [8.883, 8.871, 8.749], [5.715, 8.424, 3.302], [13.68, 8.755, 13.808], [2.897, 7.812, 5.258], [10.483, 12.82, 9.868], [10.137, 6.991, 14.235], [9.578, 11.366, 1.437], [14.242, 14.342, 4.912], [14.871, 2.416, 7.813], [2.057, 14.231, 5.26], [13.773, 11.251, 2.213], [2.744, 11.398, 1.714], [1.433, 2.547, 13.225], [8.764, 5.419, 8.063], [14.338, 2.551, 4.91], [4.659, 13.341, 8.905]]}}, "run_times": ["melt and quench on a learned NEP in LAMMPS, and an anneal on PET-MAD-S 1.6, 6 runs (97 to 104 atoms): 1,280 to 1,867 s each on 4 vCPUs (AMD EPYC).", "r²SCAN+rVV10 relaxation in VASP, 6 runs (97 to 104 atoms): 1,602 to 4,271 s each on 16 vCPUs (AMD EPYC).", "a step, with no result, 4 runs: 134 to 9,501 s each on 16 vCPUs (AMD EPYC).", "r²SCAN+rVV10 elastic constants in VASP, 4 runs (97 to 104 atoms): 1,611 to 3,363 s each on 16 vCPUs (AMD EPYC).", "HSE06 levels in VASP, 4 runs (97 to 104 atoms): 189 to 295 s each on 16 vCPUs (AMD EPYC, Intel Xeon).", "r²SCAN optical spectrum in VASP, 4 runs (97 to 104 atoms): 510 to 934 s each on 16 vCPUs (AMD EPYC, Intel Xeon).", "r²SCAN+rVV10 elastic constants in VASP, with no result, 2 runs: 206 to 314 s each on 16 vCPUs (AMD EPYC, Intel Xeon)."]}